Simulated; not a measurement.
{"formula": "Na2O", "space_group": "Fm-3m", "property": "effective masses", "method": {"name": "r²SCAN without spin–orbit coupling or phonons, as the bare bands' conductivity masses, averaged over each edge's carriers at 300 K", "program": "The DFT code and BoltzTraP2 26.3.1", "known_error": "We have no test on bands as narrow as its holes', whose masses depend strongly on the functional, and whose real carriers often hop as small polarons, while in our tests the electrons' masses of 12 semiconductors were 8% off HSE06's."}, "notes": ["The distance to the next band is the least at one k-point, among the states within 0.1 eV of the edge.", "Coordinates of k are in the reciprocal axes of the conventional cell.", "The remaining notes are on the crystal's structure and ground state.", "The gap in r²SCAN is typically 20 to 30% too narrow, by our tests."], "structure": {"cell": {"a": 5.498}, "sites": [["Na", "8c", 0.25, 0.25, 0.25], ["O", "4a", 0, 0, 0]], "relaxed_in": "r²SCAN", "starting_structure": "a measured one from the Crystallography Open Database"}, "values": {"electron_mass_mₑ": 0.38, "electron_density_of_states_mass_mₑ": 0.37, "effective_density_of_conduction_states_at_300_K_per_cm3": 5.6e+18, "conduction_bottom_at": "Γ", "distance_to_the_next_conduction_band_eV": "over 5", "hole_mass_mₑ": 6.8, "hole_density_of_states_mass_mₑ": 38, "effective_density_of_valence_states_at_300_K_per_cm3": 6e+21, "valence_top_at": "near k = (0.26, 0.26, 0)", "distance_to_the_next_valence_band_eV": 0.0}, "ground_state": {"method": "r²SCAN", "program": "dft", "energy_above_hull_meV_per_atom": 0, "magnetic_order": "none"}, "notes_on_the_results": {"notes": ["Electrons, whose edge lies at Γ: 0.38 mₑ in all directions. Their density-of-states mass, with all bands and valleys, is 0.37 mₑ. At the edge's own wavevector, the next band lies 11.50 eV higher. Among the states within 0.1 eV of the edge, that vertical distance falls to about 11.08 eV.", "The valence band comes within 0.02 eV of its top at Γ too."]}, "run_times": {"this_property": ["r²SCAN single point with band energies, 7 runs (3 atoms, 6×6×6 k-mesh): from 3 s (bands at 56 k-points) to 7 s (bands at 320 k-points) on 4 vCPUs (AMD EPYC), summing to 32 s.", "BoltzTraP2, band interpolation and Boltzmann transport (3 atoms, 4 bands, 447 irreducible k-points): 49 s on 4 vCPUs (AMD EPYC).", "Together these used 5.4 vCPU-minutes."]}}